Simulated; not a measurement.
{"formula": "C6H20N2O9Pt", "space_group": "P-1", "property": "refractive index and optical absorption", "method": {"name": "r²SCAN+rVV10 by independent particles, moved to HSE06's gap, without excitons, local fields, phonons or spin–orbit coupling", "program": "dft", "known_error": "In our tests on three crystals of molecules or rare-gas atoms the refractive index was 6 to 9% too high, partly because their relaxed cells are denser than the measured ones."}, "notes": ["If p, d or f levels of Pt form a band edge, spin–orbit coupling mixes them, which can brighten a weak or forbidden transition, though not one that parity forbids, and can shrink the spread between polarisations.", "If this gap lies between the filled and the empty d levels of Pt, excitations within that shell can absorb light far below it.", "The onsets rest on HSE06's gap, which is too narrow in such crystals, and leave out excitons, which lower a real edge and so take back much of that error, or reverse it. In our two tests, that gap lay 0.3 and 0.4 eV above the measured edge of absorption.", "Coordinates of k are in the reciprocal axes of the conventional cell.", "The remaining notes are on the crystal's structure and ground state.", "In a crystal of molecules, the gap in r²SCAN+rVV10 was typically 35 to 45% narrower than by G₀W₀ in our tests."], "caution": "The crystal's structure or ground state is in some doubt; see the notes after the results.", "structure": {"cell": {"a": 5.937, "b": 9.578, "c": 11.175, "alpha": 99.39, "beta": 98.42, "gamma": 87.33}, "sites": [["N", "2i", 0.1085, 0.1636, 0.4574], ["N", "2i", 0.2679, 0.6456, 0.5949], ["H", "2i", 0.0351, 0.3832, 0.9172], ["H", "2i", 0.0441, 0.0946, 0.3819], ["H", "2i", 0.1389, 0.3905, 0.6834], ["H", "2i", 0.1957, 0.2401, 0.4296], ["H", "2i", 0.1303, 0.6598, 0.9013], ["H", "2i", 0.1567, 0.4475, 0.3281], ["H", "2i", 0.1231, 0.0772, 0.1261], ["H", "2i", 0.2079, 0.5114, 0.1239], ["H", "2i", 0.1525, 0.1508, 0.0193], ["H", "2i", 0.1736, 0.5552, 0.5857], ["H", "2i", 0.2167, 0.1003, 0.509], ["H", "2i", 0.2279, 0.3082, 0.2395], ["H", "2i", 0.2548, 0.9645, 0.8216], ["H", "2i", 0.2526, 0.7074, 0.6774], ["H", "2i", 0.2841, 0.8751, 0.0283], ["H", "2i", 0.3784, 0.5627, 0.9475], ["H", "2i", 0.3552, 0.9206, 0.6303], ["H", "2i", 0.4393, 0.6204, 0.6], ["H", "2i", 0.4576, 0.2186, 0.9302], ["H", "2i", 0.4917, 0.8807, 0.8395], ["Pt", "2i", 0.1592, 0.7567, 0.458], ["C", "2i", 0.0861, 0.8492, 0.2159], ["C", "2i", 0.1501, 0.6096, 0.0904], ["C", "2i", 0.2545, 0.6421, 0.9797], ["C", "2i", 0.2671, 0.745, 0.1738], ["C", "2i", 0.3577, 0.778, 0.0574], ["C", "2i", 0.4575, 0.6951, 0.2655], ["O", "2i", -0.005, 0.5807, 0.3714], ["O", "2i", 0.0244, 0.0822, 0.8611], ["O", "2i", 0.036, 0.87, 0.3248], ["O", "2i", 0.2079, 0.1532, 0.1062], ["O", "2i", 0.2581, 0.361, 0.3218], ["O", "2i", 0.3457, 0.8845, 0.7869], ["O", "2i", 0.3337, 0.9257, 0.543], ["O", "2i", 0.3646, 0.3472, 0.7754], ["O", "2i", 0.4352, 0.6859, 0.3772]], "relaxed_in": "r²SCAN+rVV10", "starting_structure": "a measured one from the Crystallography Open Database"}, "values": {"refractive_index_at_long_wavelengths": 1.66, "electronic_permittivity": 2.75, "refractive_index_at_589_nm": 1.68, "refractive_index_at_589_nm_by_polarisation": {"at 43° from b": 1.65, "at 47° from b": 1.67, "at 15° from c": 1.72}, "birefringence_at_long_wavelengths": 0.071, "birefringence_at_589_nm": 0.075, "abbe_number": 43, "onset_of_direct_absorption_at_1_per_μm_eV": 4.68, "onset_above_band_gap_eV": 0.01, "onset_of_direct_absorption_at_10_per_μm_eV": 5.73, "direct_absorption_at_589_nm_per_μm": 0, "efficiency_of_an_ideal_solar_cell_0.5_μm_thick_by_direct_absorption_percent": 0.0}, "ground_state": {"method": "r²SCAN+rVV10", "program": "dft", "energy_above_hull_meV_per_atom": 150, "magnetic_order": "none"}, "notes_on_the_results": {"notes": ["Every transition is moved up by 1.43 eV, which makes the least direct gap 4.68 eV, as in HSE06. That is also its band gap, to within 0.02 eV.", "The transition across r²SCAN+rVV10's least direct gap, at the zone-boundary point k = (0, 0.5, 0), is weak: its Kane energy 2|p|²/m is 0.03 eV, as a mean over polarisations. The first transition at that point whose mean Kane energy is 1 eV or more lies 2.09 eV higher.", "Some polarisation reaches 1 per μm at 4.68 eV, and at 4.82 eV all of them do, a spread of 0.14 eV. The first polarisation lies at 23° from a and the last at 15° from b, 68° apart.", "Up to 12 eV, the mean ε₂, smoothed by 0.1 eV, has 5 peaks, of which the lowest in energy and the most prominent are 0.69 at 5.8 eV, 2.3 at 7.0 eV, 2.1 at 7.8 eV and 1.9 at 10.0 eV.", "The remaining notes are on the crystal's structure and ground state.", "The crystal's relaxation moved far from the starting structure."]}, "run_times": {"this_property": ["HSE06 single point with band energies (76 atoms, 12 k-points, bands at 5 k-points): 41 s on 32 vCPUs (Intel Xeon).", "r²SCAN+rVV10 single point with independent-particle optics (76 atoms, 36 k-points, 18-point k-mesh for the optics, 300 bands, k·p interpolation between the k-points): 2.1 min on 16 vCPUs (Intel Xeon).", "r²SCAN+rVV10 single point with independent-particle optics (76 atoms, 36 k-points, 1 k-point for the optics, 111 empty bands): 56 s on 16 vCPUs (Intel Xeon).", "Together these used 71 vCPU-minutes."]}}